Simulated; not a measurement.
{"formula": "SeS2", "space_group": "P1", "property": "electric field gradients and quadrupole couplings", "method": {"name": "r²SCAN+rVV10", "program": "dft", "known_error": "In our tests on 74 crystals, 83 quadrupole couplings of various elements lay typically 10% from the measured ones, and within 25% four times in five, though small ones can be far off."}, "notes": ["The gradients are for atoms at rest. Vzz is the tensor's principal value of largest size. A coupling is the size of eQVzz/h, for the isotope's tabulated quadrupole moment Q (Stone, IAEA, INDC(NDS)-0833, 2021). A site's number counts its element's sites in the structure's order.", "The remaining notes are on the crystal's structure and ground state.", "The gap in r²SCAN+rVV10 is typically 20 to 30% too narrow, by our tests."], "structure": {"cell": {"a": 5.006, "b": 6.242, "c": 6.708, "alpha": 111.83, "beta": 101.57, "gamma": 110.14}, "sites": [["Se", "1a", 0, 0, 0], ["Se", "1a", 0.5018, 0.7573, 0.4695], ["S", "1a", 0.2231, 0.1607, 0.3757], ["S", "1a", 0.5373, 0.6671, 0.9364], ["S", "1a", 0.6181, 0.1232, 0.4623], ["S", "1a", 0.6185, 0.5357, 0.1529]], "relaxed_in": "r²SCAN+rVV10", "starting_structure": "a calculated one from the Alexandria database"}, "values": {"sites": {"Se1": {"Vzz_1e21_V_per_m2": -65.5, "asymmetry": 0.38}, "Se2": {"Vzz_1e21_V_per_m2": -60.7, "asymmetry": 0.42}, "S1": {"Vzz_1e21_V_per_m2": -23.1, "asymmetry": 0.67, "Vzz_axis": "at 85° to its shortest bond (to S)", "isotope": "33S", "quadrupole_coupling_size_MHz": 38.8, "highest_NQR_line_MHz": 20.8}, "S2": {"Vzz_1e21_V_per_m2": -23.0, "asymmetry": 0.59, "Vzz_axis": "at 87° to its shortest bond (to S)", "isotope": "33S", "quadrupole_coupling_size_MHz": 38.6, "highest_NQR_line_MHz": 20.4}, "S3": {"Vzz_1e21_V_per_m2": -23.9, "asymmetry": 0.64, "Vzz_axis": "at 86° to its shortest bond (to S)", "isotope": "33S", "quadrupole_coupling_size_MHz": 40.1, "highest_NQR_line_MHz": 21.4}, "S4": {"Vzz_1e21_V_per_m2": -24.0, "asymmetry": 0.51, "Vzz_axis": "at 86° to its shortest bond (to S)", "isotope": "33S", "quadrupole_coupling_size_MHz": 40.3, "highest_NQR_line_MHz": 21.0}}}, "ground_state": {"method": "r²SCAN+rVV10", "program": "dft", "energy_above_hull_meV_per_atom": 107, "magnetic_order": "none"}, "notes_on_the_results": {"notes": ["By Löwdin's projections, S1's p orbital along the axis of Vzz holds 1.79 electrons, and the two across it 1.17 each on average; S3's p orbital along the axis of Vzz holds 1.80 electrons, and the two across it 1.17 each on average; S4's p orbital along the axis of Vzz holds 1.78 electrons, and the two across it 1.17 each on average. These counts move charge from anions to cations, so they compare only between sites with like neighbours, and to about 0.03 electron. In our tests such counts followed large changes of a gradient, but not always those of about 10%.", "The remaining notes are on the crystal's structure and ground state.", "Another structure of this formula, one from Alexandria in space group P1 too but with its atoms arranged differently, lies 62 meV per atom below the crystal."]}, "run_times": {"this_property": ["r²SCAN+rVV10 single point with electric field gradients (6 atoms, 240 k-points): 10 s on 16 vCPUs (AMD EPYC).", "r²SCAN+rVV10 single point (6 atoms, 240 k-points): 12 s on 16 vCPUs (AMD EPYC).", "Together these used 5.9 vCPU-minutes."]}}